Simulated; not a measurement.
{"formula": "YZnPO", "space_group": "R-3m", "property": "surface energy and band edges", "of": {"face": "(1 0 -1 1)", "termination": "Zn, with P at 1.03 Å and O at 1.67 Å beneath it as cut"}, "method": {"name": "r²SCAN on a slab, with HSE06 for the band edges that are marked so", "program": "dft", "known_error": "In our tests on ten faces, ionisation energies were on average 0.4 eV off in HSE06 and 0.8 in r²SCAN, and up to 1.1 and 1.7 too low (MgO), and seven faces' affinities 0.3 and 0.4 eV off on average, and up to 0.9 and 1.2; the surface energy is untested."}, "notes": ["The band edges are the crystal's own, and leave out the face's states in the gap.", "The cut isn't flat, but goes round some atoms.", "The cut breaks 10.2 Zn–P (2.36 to 2.54 Å), 5.1 Y–O (2.31 Å) and 5.1 Y–P (3.00 Å) bonds per nm², besides 10.2 Zn–Zn (2.87 Å) contacts, for the two new faces together.", "The slab is bare and stoichiometric. A learned potential (PET-OMat) chose its cut and starting positions, from which r²SCAN relaxed it, with its middle held. A reconstruction may have been missed.", "The remaining notes are on the crystal's structure and ground state.", "The gap in r²SCAN is typically 20 to 30% too narrow, by our tests."], "caution": "The crystal's structure or ground state is in some doubt; see the notes after the results.", "structure": {"cell": {"a": 3.875, "c": 30.299}, "sites": [["Y", "6c", 0, 0, 0.1203], ["Zn", "6c", 0, 0, 0.3037], ["P", "6c", 0, 0, 0.3877], ["O", "6c", 0, 0, 0.1945]], "relaxed_in": "r²SCAN", "starting_structure": "a calculated one from the Materials Project", "slab": {"atoms": 48, "thickness_A": 20.0, "surface_cell": {"a": 3.87, "b": 10.34, "gamma": 100.8}}}, "values": {"surface_energy_J_per_m2": 1.13, "ionisation_energy_eV": 3.88, "electron_affinity_eV": 2.32, "ionisation_energy_hse06_eV": 4.07, "electron_affinity_hse06_eV": 2.03, "gap_at_face_eV": 0.46, "empty_surface_states_below_conduction_bottom_eV": 1.1, "tensile_surface_stress_averaged_over_directions_N_per_m": 0.3, "outer_atoms_move_out_from_slab_middle_A": {"Zn": -0.86}}, "ground_state": {"method": "r²SCAN", "program": "dft", "energy_above_hull_meV_per_atom": 0, "magnetic_order": "none"}, "notes_on_the_results": {"notes": ["The remaining notes are on the crystal's structure and ground state.", "Learned potentials relaxed some other structures of this formula and put them higher, and DFT didn't calculate them, so one may still be lower."]}, "run_times": {"this_property": ["The learned potential PET-OMat, first guess at the structure, which DFT may not use (8 atoms): 8 s on 4 vCPUs (AMD EPYC).", "The learned potential PET-OMat, screening and relaxations of candidate slabs, 3 runs (at most 128 atoms): from 41 s (1 face) to 1.9 min (13 faces) on 16 vCPUs, summing to 3.5 min.", "r²SCAN relaxation in a fixed cell (16 atoms, 25 k-points, cell with vacuum, 5 steps): 14 s on 4 vCPUs (AMD EPYC).", "r²SCAN relaxation in a fixed cell, 5 runs (cell with vacuum): from 9 s (24 atoms, 25 k-points, 2 steps) to 33 s (48 atoms, 18 k-points, 6 steps) on 16 vCPUs (AMD EPYC), summing to 1.8 min.", "r²SCAN single point, 9 runs: from 7 s (8 atoms, 108 k-points) to 42 s (32 atoms, 12 k-points, cell with vacuum) on 4 vCPUs (AMD EPYC), summing to 2.7 min.", "r²SCAN single point, 3 runs (cell with vacuum): from 18 s (48 atoms, 12 k-points) to 33 s (48 atoms, 24 k-points) on 16 vCPUs (AMD EPYC), summing to 74 s.", "r²SCAN single point with band energies, 3 runs (cell with vacuum): from 11 s (24 atoms, 36 k-points, bands at 16 k-points) to 72 s (48 atoms, 24 k-points, bands at 24 k-points) on 16 vCPUs (AMD EPYC), summing to 1.9 min.", "r²SCAN single point with band energies, 2 runs (8 atoms, bands at 1 k-point): 6 s (100 k-points) and 6 s (64 k-points) on 4 vCPUs (AMD EPYC).", "HSE06 single point with band energies (8 atoms, 100 k-points, bands at 2 k-points): 15 s on 16 vCPUs (AMD EPYC).", "HSE06 single point, 3 runs (cell with vacuum): from 14 s (16 atoms, 16 k-points) to 75 s (32 atoms, 10 k-points) on 16 vCPUs (AMD EPYC), summing to 2.5 min.", "Together these used 3.2 vCPU-hours.", "These runs were for 3 cuts of its faces together."]}}